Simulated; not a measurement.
{"formula": "MgBe2TeO6", "space_group": "C2/c", "property": "spin–orbit splittings at the band edges", "method": {"name": "r²SCAN with spin–orbit coupling", "program": "dft", "known_error": "In our tests on 11 semiconductors with no atom heavier than tellurium, r²SCAN's split-off energies were typically 5% under the measured ones (in Carrier and Wei, arXiv:cond-mat/0403409), while its gaps are usually too narrow, and its spin splittings have had only one test against measurement (Sakano et al., arXiv:1205.3005)."}, "notes": ["The bands, and so the gap, were made self-consistent with spin–orbit coupling, with no atom moved.", "The crystal has an inversion, which with time reversal keeps every level twofold, so no band's spins are split.", "Coordinates of k are in the reciprocal axes of the conventional cell.", "The remaining notes are on the crystal's structure and ground state.", "The gap in r²SCAN is typically 20 to 30% too narrow, by our tests."], "values": {"r²SCAN_gap_without_the_coupling_eV": 3.14, "r²SCAN_gap_with_the_coupling_eV": 3.15, "valence_top_at": "zone-boundary point k = (1, 0, 0)", "conduction_bottom_at": "Γ", "valence_spin_splitting_meV": 0, "valence_spin_splitting_coefficient_α_eV_Å": 0, "conduction_spin_splitting_meV": 0, "conduction_spin_splitting_coefficient_α_eV_Å": 0}, "structure": {"cell": {"a": 9.799, "b": 8.363, "c": 5.396, "beta": 113.57}, "sites": [["Mg", "4e", 0, 0.0981, 0.25], ["Be", "8f", 0.2034, 0.4255, 0.1578], ["Te", "4e", 0, 0.7253, 0.25], ["O", "8f", 0.1004, 0.2692, 0.1291], ["O", "8f", 0.1172, 0.0988, 0.6855], ["O", "8f", 0.1522, 0.4367, 0.8151]], "relaxed_in": "r²SCAN", "starting_structure": "a calculated one from the Alexandria database"}, "ground_state": {"method": "r²SCAN", "program": "dft", "energy_above_hull_meV_per_atom": 66, "magnetic_order": "none"}, "notes_on_the_results": {"notes": ["Without the coupling, neither edge is a threefold level that lies clear of the other bands, so no split-off energy is given."]}, "run_times": {"this_property": ["r²SCAN+SOC single point with band energies (20 atoms, 48 k-points, with a search for the band edges over many further k-points): 23 s on 16 vCPUs (Intel Xeon)."]}}